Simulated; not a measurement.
{"formula": "CdAu2F12", "space_group": "C2/c", "property": "band gap", "method": {"name": "HSE06, without phonons or spin–orbit coupling, but for the values that name the coupling", "program": "dft", "known_error": "In our one test on a compound with trivalent Cu, Ag or Au, the mixed-valent AgO, HSE06's gap was a few tenths of an eV narrower than the measured one, though it often overstates other metals' gaps between d levels."}, "notes": ["If this gap lies between the filled and the empty d levels of Au, excitations within that shell can absorb light far below it.", "The change that spin–orbit coupling makes to the gap is from HSE06 made self-consistent with it.", "Coordinates of k are in the reciprocal axes of the conventional cell."], "caution": "The crystal's structure or ground state is in some doubt; see the notes after the results.", "values": {"band_gap_eV": 4.18, "gap_type": "indirect, but nearly direct", "valence_top_at": "Γ", "conduction_bottom_at": "zone-boundary point k = (0.5, 0.5, 0)", "least_direct_gap_eV": 4.19, "least_direct_gap_at": "zone-boundary point k = (0.5, 0.5, 0)", "band_gap_with_spin_orbit_eV": 4.14, "least_direct_gap_with_spin_orbit_eV": 4.16}, "structure": {"cell": {"a": 11.291, "b": 8.792, "c": 10.025, "beta": 118.31}, "sites": [["Cd", "4e", 0, 0.1835, 0.25], ["Au", "8f", 0.2509, 0.4988, 0.8679], ["F", "8f", 0.1359, 0.3497, 0.2232], ["F", "8f", 0.1335, 0.0088, 0.2265], ["F", "8f", 0.1354, 0.146, 0.9907], ["F", "8f", 0.1376, 0.4873, 0.4578], ["F", "8f", 0.1372, 0.1601, 0.4984], ["F", "8f", 0.1417, 0.3449, 0.7372]], "relaxed_in": "r²SCAN", "starting_structure": "a measured one from the Crystallography Open Database"}, "ground_state": {"method": "r²SCAN", "program": "dft", "energy_above_hull_meV_per_atom": 0, "band_gap_eV": 2.55, "band_gap_with_spin_orbit_eV": 2.51, "magnetic_order": "none"}, "notes_on_the_results": {"notes": ["In hindsight, the test on AgO probably shows no error of HSE06's.", "The remaining notes are on the crystal's structure and ground state.", "Started from a learned potential's guess instead, DFT relaxes the crystal into another form, with space group C2/c and 14.19 Å³ per atom, which is 4 meV per atom lower."]}, "run_times": {"this_property": ["HSE06 single point with band energies (30 atoms, 36 k-points, bands at 3 k-points): 45 s on 16 vCPUs (AMD EPYC).", "HSE06 single point (30 atoms, 12 k-points): 17 s on 16 vCPUs (AMD EPYC).", "HSE06+SOC single point (30 atoms, 12 k-points): 80 s on 32 vCPUs (AMD EPYC).", "Together these used 59 vCPU-minutes."]}}